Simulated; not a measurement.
{"reaction": "ZnCl(NiPr2) → ZnCl(NHiPr) + propene", "what": "Loss of an alkene from NiPr2 in chloro(diisopropylamido)zinc, in the gas", "ligands": {"NiPr2": "diisopropylamido", "NHiPr": "isopropylamido"}, "about": "Each species is calculated as one uncharged molecule in vacuum, in its lowest form found, whatever its form in a real solid, liquid or vapour. Molecules are chosen to fill series, and some have never been made.", "series": ["Loss of an alkene from X in ZnClX, in the gas", "Loss of an alkene from NiPr2 in Zn(NiPr2)Z, in the gas"], "method": {"program": "The DFT code, in Gaussian basis sets, with all electrons and scalar relativity (X2C).", "structures": "Shapes, conformers and spins were searched with the learned potential OrbMol-v2. The lowest few of each spin were then relaxed in PBE0-D3(BJ), which also gave the harmonic vibrations. That used x2c-TZVPPall on C and H, and the energies' basis on other atoms.", "energies": "Single points on those structures, each with a search for lower electronic states, in x2c-TZVPPall (quadruple zeta from K on) with added diffuse functions, and with no counterpoise correction. Open shells are unrestricted, and so is a singlet where that lowers it. Each species has the spin that is lowest in ωB97M-V, which is the main method. ωB97M(2) is a double hybrid.", "CCSD(T)": "On restricted Hartree–Fock orbitals, in x2c-TZVPPall, plus MP2's change on going to x2c-QZVPPall with added diffuse functions. Hf to Hg instead have cc-pwCVTZ-PP and cc-pwCVQZ-PP, with core potentials. The valence is correlated, with any shells just under it, and the rest is frozen. It isn't extrapolated to a complete basis.", "thermal_terms": "An ideal gas at 1 bar, of rigid rotors with PBE0-D3(BJ)'s unscaled harmonic vibrations. The entropy of modes under about 100 cm⁻¹ is damped by Grimme's formula. Only one conformer counts, so entropies and free energies of floppy molecules are rough. All the methods share these terms, and the spin–orbit shift.", "charges_and_bond_orders": "Intrinsic charges and spin populations come from the DFT code's own form of intrinsic atomic orbitals, and bond orders are Wiberg–Mayer indices in similar orbitals.", "spin_orbit_coupling": "Only degenerate radicals' first-order lowering is counted, from their PBE0 orbitals, or for a free atom from the DFT code's built-in PBE atom."}, "check_against_measurements": "This kind of step is unchecked, as the check had no such case. On 16 measured enthalpies of reductive elimination (of H2, CH4, SiH4 or a halogen, mostly from groups 13 and 14), ωB97M-V is off by a mean of 11 kJ/mol (3.7%), and passes the marks that were set beforehand.", "check_of_the_search": "Of 139 random reactions that were searched again, with 2.5 times the effort and other random starts, 0 of 263 species and 2 of 32 saddles came out over 4 kJ/mol lower. The largest fall in a barrier was 41 kJ/mol (13%). The reaction enthalpies moved by a mean of 0.1 kJ/mol (0.04%). That leaves out 1 whose repeat hadn't ended.", "products_less_reactants": {"enthalpy_at_298_K_kJ_per_mol": {"ωB97M-V": 75.8, "PBE0-D3(BJ)": 85.3, "r²SCAN-D4": 79.2, "ωB97M(2)": 81.2, "CCSD(T)": 81.9}, "agreement": "The 5 values agree on its sign. They span 10 kJ/mol, or 13% of ωB97M-V's.", "its_parts_kJ_per_mol": {"ωB97M-V electronic energy": 84.9, "spin–orbit shift": 0.0, "PBE0-D3(BJ) zero-point energy": -11.0, "heating to 298 K": 1.9}, "PBE0-D3(BJ)_entropy_at_298_K_J_per_mol_K": 183, "ωB97M-V_Gibbs_energy_at_1_bar_kJ_per_mol": {"298 K": 21, "500 K": -17, "700 K": -56}, "D3(BJ)_dispersion's_part_of_PBE0's_value_kJ_per_mol": 17.5}, "barrier": {"path": "One step, in the reactant's spin, in which a hydrogen moves from the alkyl group's second carbon to the ligand's donor atom, whose bond to that group breaks. No other mechanism was searched, and one may be faster.", "search": "It's the lowest found in 32 tries with the learned potential OrbMol-v2, refined in PBE0-D3(BJ). Only the potential's own saddle, which lies close by, was followed downhill to both sides.", "check_against_measurements": "This kind of step is unchecked, as the check had no such case. A check on 9 measured activation energies (of β-hydride elimination from alkyls of B, Al and Ga, and of the decay of SiH4, Si2H6 and GeH4) missed its marks, as only 5 gave a saddle in PBE0. With ωB97M-V added for such saddles, 9 of the same cases give one, and ωB97M-V is off by a mean of 10 kJ/mol (6.3%), and most on Si2H6, whose saddle lies under its products. Its changes between like molecules are 83% off, and too few are clear for a verdict.", "from_the_separate_reactants_to_the_saddle_without_tunnelling": {"enthalpy_at_298_K_kJ_per_mol": {"ωB97M-V": 268.0, "PBE0-D3(BJ)": 257.2, "r²SCAN-D4": 250.8, "ωB97M(2)": 269.5, "CCSD(T)": 265.2}, "agreement": "The 5 values agree on its sign. They span 19 kJ/mol, or 7% of ωB97M-V's.", "its_parts_kJ_per_mol": {"ωB97M-V electronic energy": 283.9, "spin–orbit shift": 0.0, "PBE0-D3(BJ) zero-point energy": -15.2, "heating to 298 K": -0.7}, "PBE0-D3(BJ)_entropy_at_298_K_J_per_mol_K": -7, "ωB97M-V_Gibbs_energy_at_1_bar_kJ_per_mol": {"298 K": 270, "500 K": 272, "700 K": 273}, "D3(BJ)_dispersion's_part_of_PBE0's_value_kJ_per_mol": -2.3}, "saddle_in_PBE0-D3(BJ)": {"imaginary_wavenumber_cm⁻¹": 950, "breaking": [{"bond": "C–H", "length_Å": 1.73, "order": 0.28}, {"bond": "N–C", "length_Å": 1.56, "order": 0.85}], "forming": [{"bond": "N–H", "length_Å": 1.137, "order": 0.58}], "moving_hydrogen's_intrinsic_charge_e": 0.27, "centre's_intrinsic_charge_e": 1.27, "atoms_Å": "Zn 0.000 0.000 0.000; Cl 0.927 1.506 1.094; C -1.955 -0.137 -2.620; C -1.007 -1.283 -2.328; C 0.323 -1.111 -3.035; N -0.768 -1.469 -0.880; C -1.943 -2.176 -0.136; C -1.563 -3.595 -0.369; C -1.889 -1.760 1.318; H -2.173 -0.093 -3.689; H -1.510 0.822 -2.335; H -2.900 -0.243 -2.088; H -1.457 -2.223 -2.668; H 0.982 -1.957 -2.838; H 0.175 -1.031 -4.113; H 0.829 -0.195 -2.707; H -2.866 -1.812 -0.599; H -2.058 -4.073 -1.213; H -0.293 -2.498 -0.788; H -1.593 -4.227 0.517; H -2.692 -2.244 1.876; H -0.945 -2.085 1.767; H -2.004 -0.678 1.465"}}, "rates": {"method": "Transition-state theory for this one path, with no tunnelling or recrossing. It's capped where the step or its reverse would outrun the collisions of hard spheres 5 Å across. It's the forward rate alone, in the high-pressure limit, so a small molecule at a reactor's pressure can be far slower, and a surface far faster. The rates aren't checked against measurements, and an error of 10 kJ/mol changes one 8-fold at 300 °C. The methods share their entropies, whose error can be tenfold too, and isn't in the spread.", "200 °C": {"log10_of_the_rate_per_s": {"ωB97M-V": -17.0, "PBE0-D3(BJ)": -15.8, "r²SCAN-D4": -15.1, "ωB97M(2)": -17.1, "CCSD(T)": -16.7}, "spread_across_methods_in_powers_of_ten": 2.1, "in_ωB97M-V": {"set_by": "the saddle", "ΔH_kJ_per_mol": 268, "log10_of_the_prefactor_of_exp(−ΔH/RT)_per_s": 12.6}}, "300 °C": {"log10_of_the_rate_per_s": {"ωB97M-V": -11.7, "PBE0-D3(BJ)": -10.7, "r²SCAN-D4": -10.2, "ωB97M(2)": -11.9, "CCSD(T)": -11.5}, "spread_across_methods_in_powers_of_ten": 1.7, "in_ωB97M-V": {"set_by": "the saddle", "ΔH_kJ_per_mol": 268, "log10_of_the_prefactor_of_exp(−ΔH/RT)_per_s": 12.7}}, "400 °C": {"log10_of_the_rate_per_s": {"ωB97M-V": -8.0, "PBE0-D3(BJ)": -7.2, "r²SCAN-D4": -6.7, "ωB97M(2)": -8.1, "CCSD(T)": -7.8}, "spread_across_methods_in_powers_of_ten": 1.5, "in_ωB97M-V": {"set_by": "the saddle", "ΔH_kJ_per_mol": 268, "log10_of_the_prefactor_of_exp(−ΔH/RT)_per_s": 12.8}}}, "species": [{"species": "ZnCl(NiPr2)", "name": "chloro(diisopropylamido)zinc", "formula": "C6H14ClNZn", "spin": "singlet", "starts_relaxed": {"by the learned potential": 32, "by DFT, until clearly higher": 2}, "in_PBE0-D3(BJ)": {"bonds_to_the_centre": [{"ligand": "Cl", "count": 1, "distances_Å": {"Zn–Cl": 2.08}, "bond_order": 0.48, "relaxed_force_constant_N_per_m": 254, "ligand's_intrinsic_charge_e": -0.69}, {"ligand": "NiPr2", "count": 1, "distances_Å": {"Zn–N": 1.802}, "bond_order": 0.55, "relaxed_force_constant_N_per_m": 350, "ligand's_intrinsic_charge_e": -0.64}], "angles_degrees": {"Cl–Zn–N": [180]}, "centre's_charge_e": {"intrinsic": 1.33, "Bader": 1.07}, "dipole_moment_D": 2.9, "highest_filled_level_eV": -6.06, "orbital_gap_eV": 5.51, "zero_point_energy_kJ_per_mol": 512.2, "entropy_at_298_K_J_per_mol_K": 470, "strongest_harmonic_infrared_bands_[cm⁻¹,km/mol]": [[1229, 104], [2974, 62], [3013, 57], [3042, 48], [3128, 126]], "atoms_Å": "Zn 0.000 0.000 0.000; Cl 0.948 1.535 1.036; C -2.341 -1.155 -2.843; C -0.910 -1.312 -2.341; C -0.038 -0.197 -2.888; N -0.822 -1.329 -0.896; C -1.411 -2.448 -0.190; C -0.689 -3.764 -0.463; C -1.424 -2.157 1.299; H -2.375 -1.177 -3.935; H -2.757 -0.204 -2.502; H -2.987 -1.955 -2.479; H -0.515 -2.257 -2.744; H 1.005 -0.327 -2.585; H -0.068 -0.165 -3.977; H -0.393 0.778 -2.530; H -2.458 -2.569 -0.504; H -0.679 -4.006 -1.526; H 0.347 -3.701 -0.121; H -1.178 -4.591 0.058; H -1.876 -2.975 1.862; H -0.400 -2.038 1.676; H -1.988 -1.247 1.518"}}, {"species": "ZnCl(NHiPr)", "name": "chloro(isopropylamido)zinc", "formula": "C3H8ClNZn", "spin": "singlet", "starts_relaxed": {"by the learned potential": 32, "by DFT, until clearly higher": 2}, "in_PBE0-D3(BJ)": {"bonds_to_the_centre": [{"ligand": "Cl", "count": 1, "distances_Å": {"Zn–Cl": 2.077}, "bond_order": 0.48, "relaxed_force_constant_N_per_m": 257, "ligand's_intrinsic_charge_e": -0.69}, {"ligand": "NHiPr", "count": 1, "distances_Å": {"Zn–N": 1.8}, "bond_order": 0.58, "relaxed_force_constant_N_per_m": 299, "ligand's_intrinsic_charge_e": -0.63}], "angles_degrees": {"Cl–Zn–N": [176]}, "centre's_charge_e": {"intrinsic": 1.32, "Bader": 1.07}, "dipole_moment_D": 2.7, "highest_filled_level_eV": -6.62, "orbital_gap_eV": 5.81, "zero_point_energy_kJ_per_mol": 291.8, "entropy_at_298_K_J_per_mol_K": 389, "strongest_harmonic_infrared_bands_[cm⁻¹,km/mol]": [[474, 53], [1210, 47], [1298, 52], [3008, 39], [3111, 73]], "atoms_Å": "Zn 0.000 0.000 0.000; Cl -1.093 -1.604 0.738; C 1.841 1.412 -2.839; C 0.775 1.974 -1.908; C -0.615 1.693 -2.446; N 0.881 1.470 -0.551; H 1.781 1.862 -3.833; H 1.721 0.330 -2.941; H 2.841 1.603 -2.444; H 0.900 3.066 -1.874; H -1.380 2.118 -1.792; H -0.749 2.110 -3.445; H -0.784 0.611 -2.524; H 1.798 1.625 -0.160"}}, {"species": "propene", "name": "propene", "formula": "C3H6", "smiles": "C=CC", "spin": "singlet"}], "run_times": ["search over shapes, conformers and spins, with the learned potential OrbMol-v2, 3 runs (9 to 23 atoms): 18 to 141 s each on 4 vCPUs (AMD EPYC).", "PBE0-D3(BJ) relaxations and vibrations, in the DFT code, 2 runs (14 to 23 atoms): 180 to 343 s each on 8 vCPUs (AMD EPYC).", "single points in four functionals, with PBE0's charges and bond orders, in the DFT code, 3 runs (14 to 23 atoms): 89 to 372 s each on 8 vCPUs (AMD EPYC, Intel Xeon).", "PBE0-D3(BJ) relaxations and vibrations, in the DFT code (9 atoms): 12 s on 4 vCPUs (AMD EPYC).", "single points in four functionals, with PBE0's charges and bond orders, in the DFT code (9 atoms): 27 s on 4 vCPUs (AMD EPYC).", "CCSD(T) in a triple-zeta basis, and MP2 in a quadruple-zeta one, in the DFT code (23 atoms): 28 s on one H100.", "CCSD(T) in a triple-zeta basis, and MP2 in a quadruple-zeta one, in the DFT code (14 atoms): 157 s on 16 vCPUs (AMD EPYC).", "CCSD(T) in a triple-zeta basis, and MP2 in a quadruple-zeta one, in the DFT code (9 atoms): 7 s on 8 vCPUs (AMD EPYC).", "search for the saddle point, with the learned potential OrbMol-v2 (23 atoms): 380 s on 4 vCPUs (AMD EPYC).", "PBE0-D3(BJ) saddle search and vibrations, in the DFT code (23 atoms): 191 s on 8 vCPUs (AMD EPYC).", "CCSD(T) in a triple-zeta basis, and MP2 in a quadruple-zeta one, in the DFT code (23 atoms): 31 s on one H200."]}